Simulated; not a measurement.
{"formula": "In4AsP3", "space_group": "P-43m", "property": "dielectric response", "method": {"name": "r²SCAN perturbation theory for the field, and r²SCAN+rVV10 finite displacements for the vibrations, at 0 K", "program": "dft", "known_error": "In our tests against measurements, in r²SCAN, electronic permittivities of main-group and closed-shell compounds were typically 4% too high (65 crystals), and static ones under 20 were 4% off (85, mostly measured at room temperature)."}, "notes": ["In our tests on crystals that have gaps under 1.5 eV and no Pb or Bi, the electronic permittivity was up to 40% off.", "The indices and the reflectance, at normal incidence, hold well below the gap and above the vibrations, and the polarisability is by Clausius and Mossotti's relation.", "Tensors have x along a and y in the plane of a and b, and a Born tensor is that of the atom at its site's listed position, with a row for each direction of the field.", "The listed frequencies are harmonic, at Γ and transverse, with each degenerate set given once. Stability away from Γ wasn't calculated.", "The static permittivity is for a cell that keeps its shape, so it leaves out any part from a piezoelectric strain."], "caution": "Some of these results are doubtful; see the notes after them.", "values": {"static_permittivity": 13.1, "electronic_permittivity": 10.3, "ionic_permittivity": 2.9, "refractive_index": 3.2, "principal_refractive_indices": [3.202, 3.202, 3.202], "birefringence": 0.0, "reflectance_below_the_gap": 0.275, "electronic_polarisability_Å3_per_formula_unit": 37.7, "static_permittivity_tensor": [[13.1, 0, 0], [0, 13.1, 0], [0, 0, 13.1]], "electronic_permittivity_tensor": [[10.3, 0, 0], [0, 10.3, 0], [0, 0, 10.3]], "born_charges_e": [{"site": "In", "mean": 2.57, "tensor": [[2.57, 0.01, 0.01], [0.01, 2.57, 0.01], [0.01, 0.01, 2.57]]}, {"site": "As", "mean": -2.33}, {"site": "P", "mean": -2.65, "tensor": [[-2.72, 0, 0], [0, -2.61, 0], [0, 0, -2.61]]}], "infrared_active_frequencies_cm-1": [61, 222, 301, 320], "permittivity_that_each_adds": [0.0, 0.75, 2.14, 0.0], "other_optical_frequencies_cm-1": [65, 176, 179, 313], "highest_polar_longitudinal_frequency_cm-1": 333}, "structure": {"cell": {"a": 5.934}, "sites": [["In", "4e", 0.2539, 0.2539, 0.2539], ["As", "1a", 0, 0, 0], ["P", "3c", 0, 0.5, 0.5]], "relaxed_in": "r²SCAN+rVV10", "starting_structure": "an ordered model of a disordered alloy, made by putting other elements into a structure from the Materials Project or the Crystallography Open Database and relaxing it with the learned potential PET-OMat"}, "ground_state": {"method": "r²SCAN+rVV10", "program": "dft", "energy_above_hull_meV_per_atom": 4, "magnetic_order": "none"}, "notes_on_the_results": {"notes": ["The least direct gap is only 0.81 eV in r²SCAN, whose gaps are usually too narrow, so the electronic permittivity and the figures that follow from it may be too large. In our tests r²SCAN's ε∞ was 7% above measurement in GaAs, but 29% in Cu₂O, whose band edge has d states.", "Of the 2.90 that the ions add to the mean permittivity, 2.14 comes from the vibration at 301 cm⁻¹ (kinetic energy 82% P and 17% In) and 0.75 from that at 222 cm⁻¹ (72% As and 27% In). The polar vibrations' mean frequency, weighted by what each adds and taken over inverse squares, is 273 cm⁻¹.", "The lowest optical vibration's kinetic energy is 78% In and 15% As, and the highest one's 96% P.", "The remaining notes are on the crystal's structure and ground state.", "At its size, the gap in r²SCAN+rVV10 is typically 20 to 40% too narrow, by our tests, and can be under half the real one."]}, "run_times": {"this_property": ["r²SCAN+rVV10 finite-difference Γ-point phonons with their ground state (8 atoms, 108 k-points): 24 s on 16 vCPUs (AMD EPYC).", "r²SCAN DFPT permittivity and Born charges with their ground state (8 atoms, 108 k-points, 108-point k-mesh for the density and further k-points of its own for the field's response): 52 s on 4 vCPUs (AMD EPYC).", "Together these used 9.9 vCPU-minutes."]}}